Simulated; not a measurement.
{"formula": "Cs2Cu2P6O18·8H2O", "space_group": "P-1", "property": "magnetic ground state among collinear orders", "method": {"name": "r²SCAN", "program": "dft", "known_error": "On insulators without a U in our tests, it told rightly whether a magnet has a net moment or is an antiferromagnet in 124 of 135, missed measured ordered moments by 0.4 μB on average, and gave an order to 9 of 22 that really have none. Its competing phases and elements may have used one too. Put on one zero, their energies agreed within 0.13 meV per atom in nine of ten, but about one magnetic run in fifty ended in another state."}, "notes": ["The formula unit of a net moment is CsCuH₈P₃O₁₃.", "The moments are spins alone, and a site's is that within a sphere whose radius is about 0.4 of its atom's shortest bond.", "A label such as Cu1 counts that element's sites, in the structure's order."], "caution": "Some of these results are doubtful; see the notes after them.", "values": {"magnetic_order": "ferromagnetic", "kind_of_order_is_decided_in_this_method": false, "net_moment_μB_per_formula_unit": 1.0, "magnetisation_T": 0.039, "site_moments_μB": {"Cu1": 0.74, "Cu2": 0.75, "O1": 0.03, "O6": 0.03, "O9": 0.04}, "list_of_orders": [{"order": "spins opposed in none of the Cu1–Cu2 pairs at 6.19 Å, all at 7.55 Å and all of the Cu1–Cu1 pairs at 7.56 Å", "energy_meV_per_magnetic_atom": -0.4}, {"order": "spins opposed in none of the Cu1–Cu2 pairs at 6.19 Å, none at 7.55 Å and all of the Cu1–Cu1 pairs at 7.56 Å", "energy_meV_per_magnetic_atom": -0.3}, {"order": "spins opposed in half of the Cu1–Cu2 pairs at 6.19 Å, half at 7.55 Å and all of the Cu1–Cu1 pairs at 7.56 Å", "energy_meV_per_magnetic_atom": -0.3}, {"order": "spins opposed in all of the Cu1–Cu2 pairs at 6.19 Å, all at 7.55 Å and all of the Cu1–Cu1 pairs at 7.56 Å", "energy_meV_per_magnetic_atom": -0.3}, {"order": "parallel spins", "energy_meV_per_magnetic_atom": 0}]}, "structure": {"cell": {"a": 7.557, "b": 8.606, "c": 9.801, "alpha": 101.9, "beta": 91.07, "gamma": 106.34}, "sites": [["Cs", "2i", 0.2251, 0.4139, 0.8293], ["Cu", "1a", 0, 0, 0], ["Cu", "1h", 0.5, 0.5, 0.5], ["H", "2i", 0.0342, 0.9021, 0.7453], ["H", "2i", 0.1147, 1.0027, 0.2408], ["H", "2i", 0.1641, 0.7779, 0.0378], ["H", "2i", 0.1781, 0.3106, 0.4586], ["H", "2i", 0.2558, 0.8808, 0.9248], ["H", "2i", 0.3094, 0.197, 0.4369], ["H", "2i", 0.3211, 0.3085, 0.1411], ["H", "2i", 0.3959, 0.1622, 0.0744], ["P", "2i", 0.2216, 0.7264, 0.5543], ["P", "2i", 0.3019, 0.6511, 0.2589], ["P", "2i", 0.4908, 1.0016, 0.2827], ["O", "2i", 0.0091, 0.0023, 0.7999], ["O", "2i", 0.0443, 0.721, 0.6188], ["O", "2i", 0.1386, 0.8371, 0.967], ["O", "2i", 0.1812, 0.6938, 0.3886], ["O", "2i", 0.1875, 0.6401, 0.1302], ["O", "2i", 0.2947, 0.3001, 0.4968], ["O", "2i", 0.3116, 0.2238, 0.0559], ["O", "2i", 0.3116, 0.0312, 0.3235], ["O", "2i", 0.3307, 0.6179, 0.5918], ["O", "2i", 0.3544, 0.9138, 0.5884], ["O", "2i", 0.3743, 0.5111, 0.2735], ["O", "2i", 0.4395, 0.9534, 0.8487], ["O", "2i", 0.4801, 0.8126, 0.2829]], "relaxed_in": "r²SCAN", "starting_structure": "a measured one from the Crystallography Open Database"}, "ground_state": {"method": "r²SCAN", "program": "dft", "energy_above_hull_meV_per_atom": 28}, "notes_on_the_results": {"notes": ["By their coarse meshes of k-points, the list's energies can be several meV off.", "The lowest orders that were compared lie within 1 meV per magnetic atom of each other, so in this method the crystal would order only below about 10 K, if at all, unless other pairs of spins couple more strongly.", "The magnetic order is undecided, since the lowest states are too close to rank with confidence. One of them has opposed spins and no net moment, and the values are for another.", "No state is clearly lower than this one, of those found from 11 collinear starts. The list's distances and energies, per Cu, are from rougher runs with fewer k-points, on the structure relaxed from parallel spins. With the full k-points, and relaxed only where that promised a gain, the best other state lies 0.4 meV per Cu lower. That is so slight that parallel spins are shown by convention. The gap depends on the order: in r²SCAN and on the same k-points, another state, with opposed spins and no net moment, has a gap that is 0.07 eV wider. The list leaves out further states, from −0.3 up.", "Without a U, the gap in r²SCAN of a compound with moments on an open d shell can be several times too narrow."]}}